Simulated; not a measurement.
{"formula": "Ca3Mn2O7", "space_group": "I4/mmm", "property": "infrared spectrum", "method": {"name": "r²SCAN+U (U = 1.7 eV on Mn), from the harmonic vibrations at Γ and the Born charges, with those charges from Berry phases, and with the electronic permittivity in PBEsol+U (U = 3.9 eV on Mn)", "program": "dft", "known_error": "In our tests of r²SCAN on 200 measured infrared and Raman lines of 41 crystals, half of the frequencies were within 1.6% and nine in ten within 7%, soft ones worst, but no intensity was compared with a measurement; none of those tests was on a magnet."}, "notes": ["By symmetry, the optical modes are 4A1g + B1g + 5Eg, seen in Raman spectra alone; 5A2u + 6Eu, seen in infrared spectra alone; and B2u, seen in neither.", "Only a few kinds of bond are examined in naming a mode's motion, so it may also stretch others.", "The magnetic order has less symmetry than the atoms, and the modes are averaged over its domains, so any splitting that it causes is left out.", "The lines are at their harmonic, transverse frequencies. Stability away from Γ wasn't calculated. Intensities are areas, averaged over directions and for a mole of the formula as it's written. A relative one has the largest as 100, and is null where symmetry forbids the line. Brackets give the direction of the field that is absorbed. Only the main shares of the kinetic energy are given.", "The remaining notes are on the crystal's structure and ground state.", "A real form can lie above another if it is made at high pressure or temperature. DFT can also misrank two forms, as r²SCAN puts rutile above anatase, and hcp Co above bcc.", "In our tests on oxides, the gap in r²SCAN with a U missed measured ones by 0.5 eV on average, and was about as often too wide as too narrow.", "r²SCAN+U can choose the wrong magnetic order, or give one to a crystal that really has none."], "caution": "Some of these results are doubtful; see the notes after them.", "structure": {"cell": {"a": 3.713, "c": 19.227}, "sites": [["Ca", "2a", 0, 0, 0], ["Ca", "4e", 0, 0, 0.1844], ["Mn", "4e", 0, 0, 0.4007], ["O", "2b", 0, 0, 0.5], ["O", "4e", 0, 0, 0.3028], ["O", "8g", 0, 0.5, 0.098]], "relaxed_in": "r²SCAN+U (U = 1.7 eV on Mn)", "starting_structure": "a calculated one from the Materials Project"}, "values": {"infrared_active_lines": 11, "strongest_line_cm-1": 607, "its_intensity_km_per_mol": 7051, "total_intensity_km_per_mol": 19643, "highest_polar_longitudinal_frequency_cm-1": 805, "lines": [{"frequency_cm-1": 113, "symmetry": "Eu (⊥ c)", "relative_intensity": 6, "raman_active": false, "kinetic_energy": "Ca 94%"}, {"frequency_cm-1": 124, "symmetry": "Eg", "relative_intensity": null, "raman_active": true, "kinetic_energy": "Ca 45%, Mn 28%, O 27%"}, {"frequency_cm-1": 164, "symmetry": "Eu (⊥ c)", "relative_intensity": 25, "raman_active": false, "kinetic_energy": "Ca 64%, O 28%"}, {"frequency_cm-1": 182, "symmetry": "Eg", "relative_intensity": null, "raman_active": true, "kinetic_energy": "Ca 48%, O 34%, Mn 18%"}, {"frequency_cm-1": 203, "symmetry": "A2u (∥ c)", "relative_intensity": 7, "raman_active": false, "kinetic_energy": "Ca 74%, O 16%"}, {"frequency_cm-1": 231, "symmetry": "A1g", "relative_intensity": null, "raman_active": true, "kinetic_energy": "Mn 49%, O 43%"}, {"frequency_cm-1": 257, "symmetry": "Eu (⊥ c)", "relative_intensity": 2, "raman_active": false, "kinetic_energy": "O 96%"}, {"frequency_cm-1": 265, "symmetry": "Eu (⊥ c)", "relative_intensity": 0, "raman_active": false, "kinetic_energy": "O 98%"}, {"frequency_cm-1": 273, "symmetry": "A2u (∥ c)", "relative_intensity": 5, "raman_active": false, "kinetic_energy": "Ca 84%"}, {"frequency_cm-1": 273, "symmetry": "B2u", "relative_intensity": null, "raman_active": false, "kinetic_energy": "O 100%"}, {"frequency_cm-1": 281, "symmetry": "Eg", "relative_intensity": null, "raman_active": true, "kinetic_energy": "O 93%"}, {"frequency_cm-1": 286, "symmetry": "B1g", "relative_intensity": null, "raman_active": true, "kinetic_energy": "O 100%"}, {"frequency_cm-1": 291, "symmetry": "A1g", "relative_intensity": null, "raman_active": true, "kinetic_energy": "Ca 87%"}, {"frequency_cm-1": 327, "symmetry": "Eu (⊥ c)", "relative_intensity": 72, "raman_active": false, "kinetic_energy": "Mn 54%, O 43%"}, {"frequency_cm-1": 333, "symmetry": "Eg", "relative_intensity": null, "raman_active": true, "kinetic_energy": "O 50%, Mn 49%"}, {"frequency_cm-1": 369, "symmetry": "A2u (∥ c)", "relative_intensity": 26, "raman_active": false, "kinetic_energy": "Mn 53%, O 46%"}, {"frequency_cm-1": 458, "symmetry": "A1g", "relative_intensity": null, "raman_active": true, "kinetic_energy": "O 72%, Mn 24%"}, {"frequency_cm-1": 534, "symmetry": "A2u (∥ c)", "relative_intensity": 33, "raman_active": false, "kinetic_energy": "O 96%", "motion": "stretches Mn–O"}, {"frequency_cm-1": 599, "symmetry": "Eg", "relative_intensity": null, "raman_active": true, "kinetic_energy": "O 96%", "motion": "stretches Mn–O"}, {"frequency_cm-1": 607, "symmetry": "Eu (⊥ c)", "relative_intensity": 100, "raman_active": false, "kinetic_energy": "O 96%", "motion": "stretches Mn–O"}, {"frequency_cm-1": 655, "symmetry": "A1g", "relative_intensity": null, "raman_active": true, "kinetic_energy": "O 85%", "motion": "stretches Mn–O"}, {"frequency_cm-1": 726, "symmetry": "A2u (∥ c)", "relative_intensity": 2, "raman_active": false, "kinetic_energy": "O 95%", "motion": "stretches Mn–O"}]}, "ground_state": {"method": "r²SCAN+U", "program": "dft", "energy_above_hull_meV_per_atom": 24, "magnetic_order": "antiferromagnetic"}, "notes_on_the_results": {"notes": ["HSE06 gave no electronic permittivity. The response to a field didn't converge with the k-points of our usual mesh, and no finer one was run. So PBEsol stood in for HSE06, with a U of 3.9 eV on Mn. In our tests PBEsol+U's value was 8 to 34% above HSE06's in seven magnets, and 81% in one with a narrow gap, so it doesn't compare well with another crystal's in HSE06.", "The Born charges, as means over directions and each element's atoms, are 2.53 for Ca, 6.03 for Mn and −2.81 for O. A line's dipole needn't follow from the mean Born charges, since their principal values run from 2.11 to 3.06 for Ca and from −6.00 to −1.29 for O.", "The remaining notes are on the crystal's structure and ground state.", "Another structure of this formula, a measured one (COD 2012432) in space group Cmc2_1, lies 18 meV per atom below the crystal."]}, "run_times": {"this_property": ["r²SCAN+U finite-difference Γ-point phonons with their ground state (24 atoms, 120 k-points, spin-polarised): 17 min on 16 vCPUs (AMD EPYC).", "r²SCAN+U single point with Berry-phase polarisation, 17 runs (24 atoms, 7×7×7 k-mesh, spin-polarised): 2.6 to 8.0 min each on 16 vCPUs (AMD EPYC), summing to 86 min.", "HSE06 single point (24 atoms, 36 k-points, spin-polarised): 47 s on 16 vCPUs (AMD EPYC).", "HSE06 DFPT permittivity and Born charges with their ground state (24 atoms, 36 k-points, spin-polarised): 35 min on 32 vCPUs (AMD EPYC).", "PBEsol+U single point (24 atoms, 36 k-points, spin-polarised): 16 s on 4 vCPUs (AMD EPYC).", "PBEsol+U single point (24 atoms, 189 k-points, spin-polarised): 13 s on 16 vCPUs (AMD EPYC).", "PBEsol+U single point with band energies, 2 runs (24 atoms, 189 k-points, spin-polarised): 16 s (bands at 8 k-points) and 32 s (bands at 100 k-points) on 16 vCPUs (AMD EPYC).", "PBEsol+U DFPT permittivity and Born charges with their ground state (24 atoms, 120 k-points, 800-point k-mesh for the field's response in a reduced basis, spin-polarised): 13 min on 32 vCPUs (AMD EPYC).", "Together these used 53 vCPU-hours."]}}